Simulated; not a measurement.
{"molecule": "InMe2(OH)", "what": "The cross section and rate for the ionisation of hydroxodimethylindium by electrons, with its polarisability, in the gas", "formula": "C2H7InO", "ligands": {"Me": "methyl", "OH": "hydroxo"}, "about": "Each species is calculated as one molecule in vacuum, in its lowest form found. Molecules are chosen to fill series, and some have never been made.", "series": ["The ions of MMe2(OH), in the gas", "The ions of In(OH)X2, in the gas", "The ions of InMe2X, in the gas", "The ions of InMeₙ(OH), in the gas", "The ions of InMe₃₋ₙ(OH)ₙ, in the gas"], "method": {"structure": "The lowest form found of the neutral, a singlet, from starts that the learned potential OrbMol-v2 proposed. It was relaxed in ωB97X-D3(BJ), in PySCF.", "cross_section": "The binary-encounter-Bethe (BEB) model of Kim and Rudd (Phys. Rev. A 50, 3954), a formula with no fitted constant, on the binding and kinetic energies of Hartree–Fock orbitals from PySCF 2.15.1. Those are in def2-TZVP. The level with the largest share (95%) of the orbital that ωB97X-D3(BJ)'s ion lacks is moved to ωB97M-V's vertical ionisation energy, as is any that lies above that, and the others keep Hartree–Fock's energies, which are often too deep. The rates depend strongly on those levels, so they're rougher than the peak. It's the total over all the ions that a collision gives, but leaves out excitation followed by autoionisation. Orbitals of like energies are listed together. Atoms beyond Ne have that basis uncontracted, and SBKJC core potentials, after Huo and Kim (Chem. Phys. Lett. 319, 576). Ionisation from those cores is left out.", "on_G₀W₀'s_levels": "The same sum, on ωB97X-D3(BJ)'s orbitals in that basis, with their binding energies from PySCF's G₀W₀ (density-fitted, by analytic continuation), and with no level moved. Each estimates a band of the photoelectron spectrum, without spin–orbit coupling, though beyond about 20 eV a real band often breaks up into satellites. Levels that DFT puts deeper than 40 eV only keep DFT's energies, and are marked so. A level's make-up is Löwdin's, in the free atoms' orbitals.", "dipole_and_polarisability": "ωB97M-V without its VV10 term, in PySCF, with all electrons in x2c-TZVPPall and diffuse functions. The polarisability is the electronic part alone, from the dipole in small static fields."}, "checks_against_measurements": ["On 13 measured peak cross sections of main-group molecules (etchants, CO2 and halides of Si, Ga, Ge and Sn), BEB on Hartree–Fock's levels is off by a mean of 1.54 Å² (20.6%), and it misses the limits that were set beforehand (20% in values, 50% in their differences, and 85% of those with the right sign). Its mean signed error is -9.8%, and its largest is 3.71 Å². Its differences between related molecules are 38% off, and 10 of the 11 that are clearly not zero have the right sign. On those 13, BEB on G₀W₀'s levels is off by 22.7%, and misses the limits too. On 7 more (alcohols, oxides of nitrogen and C2H2), which are too few to judge, the two are off by 12.5% and 20.6%, or 16.1% and 19.5% with a rough value for SiMe4.", "The rates, and the cross sections away from the peak, aren't checked.", "On 240 measured photoelectron bands up to 20 eV, of 50 small closed-shell molecules with no metal (matched in order), G₀W₀ is off by a mean of 0.24 eV (1.6%) and at most 1.0 eV, which passes the limit of 3% that was set beforehand. On 58 measured first bands of closed shells, many with heavy atoms, G₀W₀ is off by a mean of 0.15 eV (1.3%) and at most 0.5 eV, which passes the limit of 3% that was set beforehand. Radicals' aren't checked.", "On 16 measured polarisabilities (of hydrides, halides, three metallocenes and OsO4), ωB97M-V is off by a mean of 0.31 Å³ (3.6%), which passes the limit of 6% that was set beforehand, as do its trends. It had no case like this one, so this counts as unchecked."], "vertical_ionisation_energy_eV": {"ωB97M-V": 9.66, "PBE0-D3(BJ)": 9.38, "r²SCAN-D4": 9.17, "B2GP-PLYP-D3(BJ)": 9.57, "CCSD(T)": 9.68}, "Hartree–Fock_orbitals_[binding_eV,kinetic_eV,electrons]": [[10.2, 32.9, 2, "moved to the ionisation energy"], [11.4, 46.2, 2], [12.0, 57.4, 2], [13.7, 41.2, 2], [14.9, 26.1, 8], [16.4, 49.0, 2], [24.8, 42.9, 4], [27.6, 117.1, 10], [34.1, 72.6, 2], [96.9, 89.6, 6], [144.2, 59.7, 2], [305.0, 435.9, 4], [557.7, 794.5, 2]], "BEB_cross_section_Å²": {"10 eV": 0.0459, "12 eV": 0.386, "15 eV": 1.29, "20 eV": 3.83, "30 eV": 7.36, "50 eV": 10.7, "70 eV": 11.5, "100 eV": 11.5, "200 eV": 9.47, "500 eV": 5.8, "1000 eV": 3.59}, "its_peak": {"eV": 81, "Å²": 11.6}, "BEB_rate_coefficient_for_Maxwellian_electrons_m³_per_s": {"kT = 2 eV": {"value": 2.3e-16, "with_the_methods'_highest_and_lowest_ionisation_energies": [2.3e-16, 2.9e-16]}, "kT = 3 eV": {"value": 2e-15, "with_the_methods'_highest_and_lowest_ionisation_energies": [2e-15, 2.3e-15]}, "kT = 5 eV": {"value": 1.4e-14, "with_the_methods'_highest_and_lowest_ionisation_energies": [1.4e-14, 1.5e-14]}, "kT = 10 eV": {"value": 7.4e-14, "with_the_methods'_highest_and_lowest_ionisation_energies": [7.4e-14, 7.7e-14]}}, "on_G₀W₀'s_levels": {"G₀W₀_levels_[binding_eV,kinetic_eV,electrons,make-up]": [[9.7, 38.7, 2, "67% C 2p"], [10.4, 49.3, 2, "54% O 2p, 30% C 2p"], [10.5, 58.0, 2, "94% O 2p"], [12.8, 40.1, 2, "32% O 2p, 32% C 2p"], [14.1, 26.6, 8, "58% C 2p, 37% H 1s"], [15.2, 47.2, 2, "57% O 2p"], [21.9, 48.6, 4, "42% C 2s, 34% H 1s"], [24.1, 116.1, 8, "94% In 4d"], [24.5, 103.0, 2, "82% In 4d"], [29.1, 73.3, 2, "72% O 2s"], [84.7, 89.8, 6, "100% In 4p", "DFT's"], [127.9, 60.5, 2, "99% In 4s", "DFT's"], [279.2, 435.5, 4, "99% C 1s", "DFT's"], [521.5, 793.9, 2, "100% O 1s", "DFT's"]], "BEB_cross_section_Å²": {"10 eV": 0.032, "12 eV": 0.558, "15 eV": 1.8, "20 eV": 4.63, "30 eV": 8.6, "50 eV": 12.1, "70 eV": 13.0, "100 eV": 12.9, "200 eV": 10.6, "500 eV": 6.43, "1000 eV": 3.97}, "its_peak": {"eV": 78, "Å²": 13.1}, "BEB_rate_coefficient_for_Maxwellian_electrons_m³_per_s": {"kT = 2 eV": 3e-16, "kT = 3 eV": 2.5e-15, "kT = 5 eV": 1.7e-14, "kT = 10 eV": 8.7e-14}, "agreement": "Its first level, at 9.73 eV, is 1% above ωB97M-V's vertical ionisation energy. Its peak is 12% above that on Hartree–Fock's levels, and its rate at kT = 3 eV is 27% above theirs."}, "in_ωB97M-V": {"dipole_moment_D": 2.45, "mean_polarisability_Å³": 10.0}, "atoms_in_ωB97X-D3(BJ)_Å": "In 0.000 0.000 0.000; C 0.596 -0.640 -1.952; H -0.023 -1.458 -2.322; H 1.636 -0.974 -1.926; H 0.529 0.197 -2.650; C -1.436 -0.602 1.453; H -1.934 0.282 1.853; H -2.183 -1.281 1.041; H -0.926 -1.103 2.278; O 1.040 1.572 0.688; H 1.713 1.897 0.086", "run_times": ["ωB97X-D3(BJ) relaxations of a neutral species, with its vibrations, and its single points in four functionals and with spin–orbit coupling, and its ions at that structure, its Hartree–Fock orbitals and its dipole in small fields, in PySCF (11 atoms): 529 s on 4 vCPUs (AMD EPYC).", "ωB97X-D3(BJ) single points of a neutral and its cation, with the neutral's Hartree–Fock orbitals and G0W0 levels, in PySCF (11 atoms): 44 s on 4 vCPUs (Intel Xeon)."]}